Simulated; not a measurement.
{"formula": "LaCuAu", "space_group": "P-6m2", "property": "orbital make-up of the electronic states", "method": {"name": "r²SCAN, with Löwdin's projections of the states", "program": "our DFT code", "known_error": "In our tests on 61 crystals, our DFT code and VASP agreed within 0.05 eV on a centre and 1 point on a share nine times in ten, but another choice of orbitals often changes a share by 10 to 60% of itself, and typically moves a centre by 0.1 eV, or by 0.3 for an early metal's d and 0.7 for a metal's p."}, "notes": ["Our DFT code projects the states on free atoms' orbitals, made orthogonal by Löwdin's method, and our own script averages over energy, so counts and shares are approximate.", "A shell's centre is the mean energy of the middle 80% of its filled states, over all its element's atoms, and its marks are the means around their 10% and 90% points. Its count includes its share of the bonds, so a formally empty shell has one too.", "Energies are from the Fermi level, and states are counted down to −12 eV, or −17 for La 5d. A shell may have gaps between its marks, so its centre is a mean and needn't be a level. Weight in a distant band can pull a mark far out, and the centre too.", "Densities of states are of both spins, and are converged to about 5%, except beside narrow peaks and in dips. Those at the Fermi level are averaged over about 0.1 eV, so beside a steep edge they take in its tail.", "The rest of the states lies in shells that aren't named, such as most elements' outer s, or in no orbital, as between the atoms. Most metals' empty p shells aren't projected on, so their neighbours' counts and shares take in part of that weight.", "The d shell of La is wide enough to take in part of the neighbours' states, so its weight in the filled states and at the Fermi level can be too high.", "The f shell of La is empty in the free atom, so its count is mixed in from other states, and its weight in the filled states and at the Fermi level depends much on the projection.", "These states are calculated without spin–orbit coupling, which would split Au 5d."], "values": {"filled_shells": {"La 5d": {"electrons_per_atom": 2.2, "centre_eV": -2.52, "lower_mark_eV": -5.6, "upper_mark_eV": -0.2}, "La 4f": {"electrons_per_atom": 0.2, "centre_eV": -2.19, "lower_mark_eV": -5.3, "upper_mark_eV": -0.1}, "Cu 3d": {"electrons_per_atom": 9.7, "centre_eV": -2.84, "lower_mark_eV": -3.9, "upper_mark_eV": -2.3}, "Au 5d": {"electrons_per_atom": 9.6, "centre_eV": -5.12, "lower_mark_eV": -5.7, "upper_mark_eV": -3.7}}, "states_at_the_fermi_level_per_eV_per_atom": 0.6, "mean_states_per_eV_per_atom_in_ranges_from_the_fermi_level": {"−1.5 to 0 eV": 0.44, "−0.3 to 0 eV": 0.75, "0 to 0.3 eV": 0.57, "0 to 1.5 eV": 0.86}, "shares_at_the_fermi_level_percent": {"La 5d": 54, "La 4f": 7, "Cu 3d": 3, "Au 5d": 3, "the rest": 32}, "states_at_the_fermi_level_per_eV_per_atom_of_its_element": {"La 5d": 0.97, "La 4f": 0.12, "Cu 3d": 0.061, "Au 5d": 0.057}}, "structure": {"cell": {"a": 4.496, "c": 3.87}, "sites": [["La", "1a", 0, 0, 0], ["Cu", "1d", "1/3", "2/3", 0.5], ["Au", "1f", "2/3", "1/3", 0.5]], "relaxed_in": "r²SCAN", "starting_structure": "a calculated one from the Alexandria database"}, "ground_state": {"method": "r²SCAN", "program": "our DFT code", "energy_above_hull_meV_per_atom": 5, "magnetic_order": "none"}, "notes_on_the_results": {"notes": ["Within 1.5 eV of the Fermi level the density of states, per eV and atom and averaged over about 0.1 eV, is highest (1.38) at +1.00 eV. It stays above half of that from +0.33 to +1.33 eV. Within 1.5 eV of the Fermi level it is lowest (0.24) at −0.75 eV."]}, "run_times": {"this_property": ["Our DFT code, r²SCAN single point with density of states (3 atoms, 9×9×9 k-mesh, 17×17×17 k-mesh for the density of states): 25 s on 4 vCPUs (AMD EPYC)."]}}